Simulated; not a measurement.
{"property": "XPS core-level shifts at a defect", "host": "bixbyite Y₂O₃", "formula": "Y2O3", "space_group": "Ia-3", "defect": "Al on a site of Y next to a vacancy of O", "symbol": "Al_Y–v_O(+2)", "charge": 2, "series": ["Core-level shifts of Al in bixbyite Y₂O₃", "Core-level shifts of the host's atoms around a guest on a site of Y next to a vacancy of O in bixbyite Y₂O₃"], "method": "Every value is calculated by DFT, and not measured, in the plane-wave PAW program VASP 6.6.1. The cell has 160 sites, on a lattice from r²SCAN in our DFT code, with one mean-value k-point, a cutoff of 410 eV and the PAW files Al_GW, O and Y_sv. The start is the lowest state of this charge in an earlier search of many sites, shapes and spins, in r²SCAN and HSE06. Its relaxation is in the meta-GGA r²SCAN, as a closed shell. That state's bonds, charges and core levels are used to choose at most three atoms, within 5.5 Å of the defect. On that structure, r²SCAN, the screened hybrid HSE06 and the GGA PBEsol give each one's binding energy as the difference of two total energies (ΔSCF), without and with a whole core hole. Its electron leaves the cell, the valence electrons relax, and the atoms and the other core electrons are held. The hole has no spin, and there is no spin–orbit coupling. Such an energy holds a constant of the PAW file, so only its shift is given, from a reference in the same supercell. Our own code aligns each cell with the perfect one by its far atoms' core levels, and takes out the potential of a charged defect's images, as Kumagai and Oba's point charges (Phys. Rev. B 89, 195205) in the crystal's calculated static permittivity. Bader charges are from critic2, with the smooth valence density summed in the whole density's basins, so they can differ from all-electron ones. The warm-ups start from neutral atoms' density, which in a charged cell draws a harmless warning from VASP's mixer (BRMIX).", "definitions": "A positive shift is to a higher binding energy. It's that between two peaks of one sample, with one Fermi level, in the limit of few defects. A defect that moves the Fermi level also moves all the peaks together, which isn't counted. A charged defect's own potential is counted, with no screening by free carriers or by a nearby defect of the other sign. The initial-state part is from the Kohn–Sham core level in the ground state, and the screening part is the rest, which is negative where the electrons screen the hole better than at the reference. The final state is the one that an SCF with a closed shell reached, and there are no satellites, widths or intensities. Few atoms lie beside a dilute defect, so a shift doesn't show that its peak could be seen. A small v is a vacancy.", "lab_check": "This method missed its lab check, whose mark was a mean miss of 25%. On 36 shifts of a host's atom with one or two known bonds changed, r²SCAN's mean miss was 0.63 eV, or 56% of the measured shifts' mean size (59% in HSE06 and 52% in PBEsol). Of the 34 that were measured at 0.3 eV or more, it gave 33 the right sign and 1 almost no shift, but it gave the smaller shift of Si–H in silicon the wrong sign. All are lines of O, C, Si, Ge or As, so no metal's line was checked, and none was measured at a lone defect in a bulk crystal. They are of the same bond at a surface, at an interface or in a film, where its strain, screening and charge differ. Our shift was too large in 13 of the 14 where our defect was charged (mostly O–H), and too small in 15 of the 22 where it was neutral. On 6 shifts between two forms of a guest, mostly in heavily doped or implanted samples, r²SCAN's mean miss was 2.55 eV (89%), with every sign right. Most of that miss is from two shifts in SiO₂ between forms of opposite charge, which it made about 2.5 times too large.", "known_error": "In our tests in r²SCAN, a cell about twice as large moved 35 shifts at 16 charged defects by a mean 0.02 eV (1.5% of their mean size) and at most 0.08, and 12 shifts at 6 neutral ones by a mean 0.04 eV (6%) and at most 0.15, at a deep defect in silicon. A cutoff of 600 eV with harder PAW files for the light elements moved 20 shifts by a mean 0.01 eV (0.7%). Like atoms' core levels in the perfect cells differ by up to 0.04 eV, and mostly by under 0.01, so a shift of under 0.1 eV means little. Searching 61 defects again, with three times the random moves, found a lower state at 7 of their 183 stable charges (4%).", "notes": ["In our tests on a few gas molecules, the frozen core of this PAW file for Al put two Al 2p shifts a mean 0.15 eV (12%) off all-electron ΔSCF's in PySCF."], "lines": [{"line": "Al 2p", "atom": "Al1", "which": "the defect's own Al", "neighbours_in_r²SCAN": "4 O at 1.82 to 1.85 Å", "Bader_charge_in_r²SCAN_e": 2.46, "against": "the line of Al_Y(0) in the same crystal", "shift_eV": {"r²SCAN": 0.46, "HSE06": 0.47, "PBEsol": 0.43}, "agreement_between_methods": "The three methods agree on the sign. They span 0.04 eV, or 9% of their mean size.", "parts_in_r²SCAN_eV": {"initial_state": 0.44, "screening": 0.02}, "alignment_and_images_included_in_r²SCAN_eV": 0.43, "reference_sites_in_r²SCAN": [{"neighbours": "4 O at 1.85 to 1.89 Å", "Bader_charge_e": 2.48}]}, {"line": "O 1s", "atom": "O5", "which": "the O whose bonds the defect changes most, or one of several such, which is on or near a site of its own, 1.9 Å from the nearest part of the defect", "neighbours_in_r²SCAN": "1 Al at 1.85 Å and 3 Y at 2.30 to 2.62 Å", "Bader_charge_in_r²SCAN_e": -1.58, "against": "the line of O in the perfect crystal", "shift_eV": {"r²SCAN": 1.13, "HSE06": 1.15, "PBEsol": 1.03}, "agreement_between_methods": "The three methods agree on the sign. They span 0.12 eV, or 11% of their mean size.", "parts_in_r²SCAN_eV": {"initial_state": 1.06, "screening": 0.07}, "alignment_and_images_included_in_r²SCAN_eV": 0.41, "reference_sites_in_r²SCAN": [{"neighbours": "4 Y at 2.25 to 2.33 Å", "Bader_charge_e": -1.47}]}, {"line": "Y 3d", "atom": "Y6", "which": "the Y whose bonds the defect changes most, or one of several such, which is on or near a site of its own, 2.4 Å from the nearest part of the defect", "neighbours_in_r²SCAN": "5 O at 2.15 to 2.30 Å", "Bader_charge_in_r²SCAN_e": 2.17, "against": "the line of Y on the same kind of site in the perfect crystal", "shift_eV": {"r²SCAN": 0.81, "HSE06": 0.87, "PBEsol": 0.78}, "shift_from_the_mean_line_of_all_its_sites_eV": {"r²SCAN": 0.79, "HSE06": 0.84, "PBEsol": 0.75}, "agreement_between_methods": "The three methods agree on the sign. They span 0.09 eV, or 11% of their mean size.", "parts_in_r²SCAN_eV": {"initial_state": 0.82, "screening": -0.01}, "alignment_and_images_included_in_r²SCAN_eV": 0.4, "reference_sites_in_r²SCAN": [{"share": 0.25, "neighbours": "6 O at 2.28 Å", "Bader_charge_e": 2.21, "shift_from_the_mean_eV": 0.08}, {"is_this_atom's": true, "share": 0.75, "neighbours": "6 O at 2.25 to 2.33 Å", "Bader_charge_e": 2.2, "shift_from_the_mean_eV": -0.03}]}], "structure_in_r²SCAN": {"shape": "One Al lies 0.50 Å from a 6-fold site of Y, with 4 O at 1.82 to 1.85 Å. A 4-fold site of O is empty, 2.62 Å from the Al. The site of Y that holds Al is of kind 2 of 2, which has 6 O at 2.25 to 2.33 Å in the perfect crystal.", "largest_force_eV_per_Å": 0.04, "triplet_above_the_closed_shell_at_this_structure_and_k_point_eV": 4.01, "nearest_and_most_shifted_atoms": {"columns": "atom, x, y and z (Å from the defect's middle), Bader charge (e), and initial-state shift (eV; Al 2p, O 1s and Y 3d) from its own site in the perfect crystal, or for one of the defect's own atoms from its reference", "rows": ["Al1 -0.916 0.479 -0.801 +2.46 +0.44", "O2 0.712 1.159 -1.234 -1.59 +0.93", "O3 -1.914 1.845 -1.489 -1.56 +0.81", "O4 -1.466 -0.756 -2.032 -1.55 +0.60", "O5 -1.417 -0.615 0.609 -1.58 +1.06", "Y6 -0.408 -1.777 2.321 +2.17 +0.82", "Y7 2.407 0.663 2.428 +2.17 +0.72", "Y8 2.456 -2.285 -0.107 +2.17 +0.71", "O9 3.608 -0.842 1.227 -1.48 +0.75", "O10 0.854 -3.218 1.183 -1.47 +0.76", "O11 1.234 -0.929 3.540 -1.47 +0.73", "O12 -1.623 2.086 1.425 -1.43 -0.21", "Y13 -3.073 0.546 -3.048 +2.21 +0.42", "Y14 -0.408 2.823 -2.980 +2.19 +0.74", "Y15 -2.968 -2.066 -0.742 +2.20 +0.81", "O16 3.374 -0.981 -1.630 -1.46 +0.49", "Y17 2.258 3.181 -0.642 +2.21 +0.75"]}, "references": {"Al_Y(0)": "One Al lies on a 6-fold site of Y, with 4 O at 1.85 to 1.89 Å. The site of Y that holds Al is of kind 2 of 2, which has 6 O at 2.25 to 2.33 Å in the perfect crystal."}, "primitive_cell_Å": ["5.3045 5.3045 5.3045", "5.3045 -5.3045 -5.3045", "-5.3045 5.3045 -5.3045"], "supercell_matrix": [[-1, 1, 0], [0, -1, 1], [1, 2, 1]], "nearest_image_Å": 15}, "run_times": ["r²SCAN relaxation in VASP, with core levels and a triplet's single point, 2 runs (159 to 160 atoms): 1,263 to 2,709 s each on 16 vCPUs (Intel Xeon).", "r²SCAN relaxation of the perfect cell in VASP, with core levels and Bader charges (160 atoms): 566 s on 16 vCPUs (AMD EPYC).", "r²SCAN single point in VASP, and its Bader charges in critic2, 3 runs (159 to 160 atoms): 350 to 779 s each on 16 vCPUs (AMD EPYC, Intel Xeon).", "r²SCAN single points without a core hole and with each, in VASP, from a semilocal warm-up, 4 runs (159 to 160 atoms): 532 to 3,636 s each on 16 vCPUs (AMD EPYC).", "HSE06 single point without a core hole, in VASP, from a semilocal warm-up, 3 runs (159 to 160 atoms): 2,937 to 4,765 s each on 16 vCPUs (AMD EPYC).", "HSE06 single point with a core hole, in VASP, from a semilocal warm-up, 7 runs (159 to 160 atoms): 2,608 to 4,084 s each on 16 vCPUs (AMD EPYC, Intel Xeon).", "PBEsol single points without a core hole and with each, in VASP, from a semilocal warm-up, 4 runs (159 to 160 atoms): 437 to 1,552 s each on 16 vCPUs (AMD EPYC, Intel Xeon).", "PBEsol single point without a core hole, in VASP, from a semilocal warm-up (160 atoms): 256 s on 16 vCPUs (AMD EPYC)."]}